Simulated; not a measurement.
{"formula": "Zr5Ru", "space_group": "P4/mmm", "property": "optical response and colour of a metal", "method": {"name": "r²SCAN", "program": "dft", "known_error": "In our tests on 21 metals, its reflectance near 633 nm missed the measured one by 4 percentage points in the median, but by 19 to 28 in copper, TiN and AuAl₂, and in an earlier test by 38 in VN."}, "notes": ["The spectrum is that of independent particles, without local fields or spin–orbit coupling. The free electrons' damping isn't calculated, but taken as 0.1 eV. The transitions between bands are smeared by 0.1 eV, and their lifetimes, which would smooth peaks and dips, are left out.", "A reflectance is a flat surface's at normal incidence, and the colour is that of its mirror reflection in daylight. They and ε are means over polarisations. The film is free-standing and has that mean ε, and the sunlight is AM1.5G. The sphere is far smaller than the wavelength, and a value for a range is a mean over photon energy.", "The lowest plasmon is taken as the first energy at which ε₁ rises through zero with an ε₂ under 2, or under 5 if that zero is sharp. The strongest peak of energy loss can lie far higher. Over 8 eV ε₁ often grazes zero, so the plasmon can be many eV wide, and another zero could have counted. Its energy hasn't been tested against measurement."], "values": {"unscreened_plasma_energy_of_free_electrons_eV": 4.34, "least_unscreened_plasma_energy_over_polarisations_eV": 2.73, "polarisation_of_plasmon_and_onset": "across c", "lowest_plasmon_eV": 16.84, "interband_onset_eV": null, "reflectance_percent": {"450 nm": 55, "550 nm": 54, "633 nm": 53, "650 nm": 53}, "permittivity_at_633_nm": {"ε1": 1.3, "ε2": 21}, "interband_ε2": {"0.5 eV": 110, "0.75 eV": 68, "1 eV": 41, "1.25 eV": 26, "1.5 eV": 21, "2 eV": 21, "3 eV": 16, "5 eV": 9.5}, "colour_CIELAB": {"L*": 78, "a*": 0, "b*": -1, "C*": 1}, "sunlight_absorbed_by_an_opaque_piece_percent": 38, "daylight_through_a_10_nm_film_percent": 21, "width_of_hyperbolic_range_eV": 0.0, "absorption_of_a_small_sphere_in_water_um2_per_um3": {"400 to 700 nm": 13, "700 to 1350 nm": 5.4}, "mean_interband_ε2_from_800_to_2500_nm": 48}, "structure": {"cell": {"a": 3.266, "c": 11.952}, "sites": [["Zr", "1a", 0, 0, 0], ["Zr", "2g", 0, 0, 0.3646], ["Zr", "2h", 0.5, 0.5, 0.1856], ["Ru", "1d", 0.5, 0.5, 0.5]], "relaxed_in": "r²SCAN", "starting_structure": "a calculated one from the Alexandria database"}, "ground_state": {"method": "r²SCAN", "program": "dft", "energy_above_hull_meV_per_atom": 45, "magnetic_order": "none"}, "notes_on_the_results": {"notes": ["The free electrons' plasma energy is 4.34 eV (4.9 across c and 2.7 along c). The plasmon is given for light polarised across c, where the crystal conducts best. That polarisation's ε₁ first rises through zero at 1.89 eV, but with an ε₂ of 20 that is too damped to count as a plasmon. The lowest zero that is sharp, or has little loss, is the plasmon at 16.84 eV.", "For light polarised across c, the ε₂ of the transitions between bands is already over 1 at 0.3 eV, the lowest energy that is looked at, so no onset is given. A clear window, in which it stays under 1 just above the plasmon, is looked for only where the plasmon lies under 5 eV.", "The absorption of a small sphere of it in water has no strong, clear peak between 0.5 and 5 eV, but rises to 55 μm² per μm³ by 5 eV. The sphere's plasmon needs ε₁ near −3.5 and a small ε₂.", "From 1.55 eV to 1.88 eV, ε₁ is negative for one polarisation and positive for another, and that is the widest of several such stretches. But to count as hyperbolic it has to be larger in size than ε₂ in both, and no such range is 0.05 eV wide. Within that stretch it comes nearest at 1.78 eV, where ε is −1.7 + 19i across c and 2.0 + 21i along c."]}, "run_times": {"this_property": ["r²SCAN single point with independent-particle optics (6 atoms, 484 k-points, 242-point k-mesh for the optics, 108 bands, k·p interpolation between the k-points): 55 s on 4 vCPUs (AMD EPYC)."]}}